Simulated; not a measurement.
{"formula": "SrAgPuCl6", "space_group": "P-31c", "property": "orbital make-up of the electronic states", "method": {"name": "r²SCAN+U (U = 1 eV on Pu), with Löwdin's projections of the states", "program": "dft", "known_error": "We haven't tested it with a U on an f shell, and without a U another choice of orbitals often changes a share by 10 to 60% of itself, and typically moves a centre by 0.1 eV, or by 0.3 for an early metal's d and 0.7 for a metal's p."}, "notes": ["The DFT code projects the states on free atoms' orbitals, made orthogonal by Löwdin's method, and our own script averages over energy, so counts and shares are approximate.", "A shell's centre is the mean energy of the middle 80% of its filled states, over all its element's atoms, and its marks are the means around their 10% and 90% points. Its count includes its share of the bonds, so a formally empty shell has one too.", "Energies are from the valence-band top, and states are counted down to −12 eV, or −17 for Pu 6d and Cl 3p. A shell may have gaps between its marks, so its centre is a mean and needn't be a level. Weight in a distant band can pull a mark far out, and the centre too.", "The U lowers the filled states of the shell that it acts on and raises the empty ones, so these figures depend on its size.", "In reality the 5f states of Pu are much changed by spin–orbit coupling and by correlation, which are left out, so their figures are only a rough guide.", "The shares of the highest filled and the lowest empty state are means over any states that are degenerate with them. Those within 0.3 eV can differ, since a flatter band nearby can outweigh that state.", "The rest of the states lies in shells that aren't named, such as most elements' outer s, or in no orbital, as between the atoms. Most metals' empty p shells aren't projected on, so their neighbours' counts and shares take in part of that weight.", "The empty d shell of Sr is projected on for the shares, and not for the counts.", "The d shells of Sr and Pu are wide enough to take in part of the neighbours' states, so their weight in the filled states can be too high.", "The remaining notes are on the crystal's structure and ground state.", "With spin–orbit coupling a gap in r²SCAN+U is usually too narrow, so it needn't be nearer the real one than the gap without.", "r²SCAN+U can choose the wrong magnetic order, or give one to a crystal that really has none."], "caution": "The crystal's structure or ground state is in some doubt; see the notes after the results.", "structure": {"cell": {"a": 7.199, "c": 11.731}, "sites": [["Ag", "2b", 0, 0, 0], ["Sr", "2c", "1/3", "2/3", 0.25], ["Pu", "2d", "2/3", "1/3", 0.25], ["Cl", "12i", 0.017, 0.3428, 0.6239]], "relaxed_in": "r²SCAN+U (U = 1 eV on Pu)", "starting_structure": "a calculated one from the Alexandria database"}, "values": {"filled_shells": {"Ag 4d": {"electrons_per_atom": 9.9, "centre_eV": -1.89, "lower_mark_eV": -3.5, "upper_mark_eV": -0.9}, "Pu 6d": {"electrons_per_atom": 1.8, "centre_eV": null, "lower_mark_eV": null, "upper_mark_eV": -2.3}, "Pu 5f": {"electrons_per_atom": 5.2, "centre_eV": -0.56, "lower_mark_eV": -2.2, "upper_mark_eV": 0.0}, "Cl 3p": {"electrons_per_atom": 5.5, "centre_eV": -2.81, "lower_mark_eV": -3.8, "upper_mark_eV": -1.6}}, "shares_within_0.3_eV_of_the_valence_band_top_percent": {"Pu 5f": 89, "Cl 3p": 8, "Ag 4d": 2, "the rest": 1}, "shares_within_0.3_eV_of_the_conduction_band_bottom_percent": {"Pu 5f": 92, "Cl 3p": 6, "Sr 4d": 1, "the rest": 2}, "shares_of_the_highest_filled_state_percent": {"Pu 5f": 86, "Cl 3p": 10, "Ag 4d": 3, "the rest": 1}, "shares_of_the_lowest_empty_state_percent": {"Pu 5f": 93, "Cl 3p": 3, "Sr 4d": 1, "the rest": 3}, "other_spins_edge_below_the_valence_band_top_eV": 0.73, "other_spins_edge_above_the_conduction_band_bottom_eV": 1.48, "top_and_bottom_have_opposite_spins": false}, "ground_state": {"method": "r²SCAN+U", "program": "dft", "energy_above_hull_meV_per_atom": 67, "magnetic_order": "ferromagnetic", "kind_of_order_is_decided_in_this_method": false}, "notes_on_the_results": {"notes": ["Part of Pu 6d lies far down, among the s bands, which pull its lower mark down to −14.9 eV, and can pull its centre too, which comes out at −5.96 eV, so neither is given as a value.", "The remaining notes are on the crystal's structure and ground state.", "The ground state's moments on plutonium are the spins alone, without the orbital moments that spin–orbit coupling brings. The real moments on plutonium, and their order, may be quite different, or they may vanish.", "The magnetic order is undecided, since the lowest states are too close to rank with confidence. The spins lie 7.2 Å or more apart and hardly couple, so they would be paramagnetic at all but the lowest temperatures.", "An order of the f orbitals strains the crystal by up to 0.7% and shifts atoms by up to 0.02 Å, which is averaged out in the structure that is given.", "The electrons with a U may settle in several states, and this is the lowest that a search found in this cell."]}, "run_times": {"this_property": ["r²SCAN+U single point with density of states, 2 runs (18 atoms, 48 k-points, 405-point k-mesh for the density of states, spin-polarised): 69 s to 2.9 min each on 16 vCPUs.", "Of these, the runs added for the analysis of the shells (methods run: r²SCAN+U) used 18 vCPU-minutes.", "Of these, the runs added for the analysis of the band edges (methods run: r²SCAN+U) used 46 vCPU-minutes.", "A calculation may also rest on runs that weren't added for it."]}}